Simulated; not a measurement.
{"formula": "RbGdMnTe3", "space_group": "Cmcm", "property": "Mössbauer parameters", "of": {"nucleus": "155Gd"}, "method": {"name": "r²SCAN+rVV10", "program": "dft", "known_error": "In our tests its isomer shifts missed 17 measured ones by 0.02 mm/s on average, of a range of 0.7."}, "notes": ["The parameters are for atoms at rest. Velocities are for the γ ray of 86.5 keV. The coupling is eQVzz, for the ground level's tabulated quadrupole moment Q of +1270 mb (Stone, IAEA, INDC(NDS)-0833, 2021).", "The isomer shift is against a source in SmPd₃, from the density at the nucleus by a straight line that is fitted to the measured shifts of 17 sites. Thirteen of those sites are in closely related silicides, and none is in an oxide. In our tests on three metals, Vzz was 0.4 to 1.6 times the measured one.", "Spin–orbit coupling is left out, which can move the gradients at and beside Gd and Te. In our tests it moved some heavy elements' by next to nothing, and Bi's in Bi₂Se₃ by over half.", "The gradients are those of the magnetic state, whose order, uneven filling of the orbitals or slight distortion can give a site a gradient or an asymmetry that the structure's symmetry forbids.", "The remaining notes are on the crystal's structure and ground state.", "Without a U, the gap in r²SCAN+rVV10 of a compound with moments on an open d shell can be several times too narrow.", "With spin–orbit coupling a gap in r²SCAN+rVV10 is usually too narrow, so it needn't be nearer the real one than the gap without.", "r²SCAN+rVV10 can choose the wrong magnetic order, or give one to a crystal that really has none."], "caution": "The crystal's structure or ground state is in some doubt; see the notes after the results.", "structure": {"cell": {"a": 4.448, "b": 15.92, "c": 11.76}, "sites": [["Rb", "4c", 0, 0.2538, 0.25], ["Gd", "4a", 0, 0, 0], ["Mn", "4c", 0, 0.5383, 0.25], ["Te", "4c", 0, 0.9356, 0.25], ["Te", "8f", 0, 0.37, 0.5578]], "relaxed_in": "r²SCAN+rVV10", "starting_structure": "a calculated one from the Open Quantum Materials Database"}, "values": {"sites": {"Gd": {"isomer_shift_mm_per_s": 0.54, "quadrupole_coupling_mm_per_s": 2.41, "Vzz_1e21_V_per_m2": 5.49, "asymmetry": 0.06, "Vzz_axis": "towards a neighbouring Te"}}}, "ground_state": {"method": "r²SCAN+rVV10", "program": "dft", "energy_above_hull_meV_per_atom": 0, "magnetic_order": "antiferromagnetic"}, "notes_on_the_results": {"notes": ["No hyperfine field is given, since in our tests at Eu and Gd its contact part was 3 to 8 times the whole measured field.", "The remaining notes are on the crystal's structure and ground state.", "In its magnetic order, a distortion shifts atoms by up to 0.02 Å, which is averaged out in the structure that is given.", "The ground state's band edges weren't searched for again with spin–orbit coupling, so its gap with that may be too wide."]}, "run_times": {"this_property": ["r²SCAN+rVV10 single point with electric field gradients (24 atoms, 48 k-points, spin-polarised): 5.4 min on 16 vCPUs (Intel Xeon)."]}}